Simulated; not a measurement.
{"formula": "AgMg2AlTe4", "space_group": "I-42m", "property": "Raman spectrum", "method": {"name": "harmonic modes at Γ, from force constants by displacements in r²SCAN+rVV10, and Born charges and Raman tensors by perturbation theory in r²SCAN, with Placzek's formula for a powder's areas at 532 nm and 300 K, off resonance", "program": "The DFT code, with our own scripts for the modes, their symmetries and their areas", "known_error": "In our tests on 40 insulators, half of 110 measured Raman lines were met within 1.4%, and nine in ten within 7%; the line of largest area was the one that is measured strongest in 8 of 10 crystals (whose spectra we took from memory), and no efficiency was set against a measured one."}, "notes": ["Strongest means of largest area. Widths aren't calculated, and a narrow line may stand taller.", "Only a few kinds of bond are examined in naming a mode's motion, so it may also stretch others.", "The values leave out spin–orbit coupling.", "The remaining notes are on the crystal's structure and ground state.", "r²SCAN+rVV10 puts Cu's and Ag's filled d levels too high, so such a compound's gap is typically 0.6 to 1.1 eV too narrow, and can close.", "With spin–orbit coupling a gap in r²SCAN+rVV10 is usually too narrow, so it needn't be nearer the real one than the gap without."], "caution": "Some of these results are doubtful; see the notes after them.", "structure": {"cell": {"a": 6.402, "c": 12.414}, "sites": [["Ag", "2a", 0, 0, 0], ["Mg", "4d", 0, 0.5, 0.25], ["Al", "2b", 0, 0, 0.5], ["Te", "8i", 0.2378, 0.2378, 0.3794]], "relaxed_in": "r²SCAN+rVV10", "starting_structure": "a calculated one from the Alexandria database"}, "values": {"lines_allowed_by_symmetry": 14, "strongest_line_cm-1": 118, "strongest_line_percent_of_area": 34, "strongest_line_efficiency_1e-9_per_cm_per_sr": 450, "total_efficiency_1e-9_per_cm_per_sr": 1300, "lines": [{"frequency_cm-1": 38, "symmetry": "E", "area_percent_of_strongest": null, "kinetic_energy_and_motion": "Te 58%, Ag 34%"}, {"frequency_cm-1": 53, "symmetry": "B2", "area_percent_of_strongest": 20, "kinetic_energy_and_motion": "Ag 55%, Te 37%"}, {"frequency_cm-1": 72, "symmetry": "B1", "area_percent_of_strongest": 8, "kinetic_energy_and_motion": "Te 79%, Mg 21%"}, {"frequency_cm-1": 80, "symmetry": "E", "area_percent_of_strongest": 24, "kinetic_energy_and_motion": "Te 83%"}, {"frequency_cm-1": 118, "symmetry": "A1", "area_percent_of_strongest": 100, "kinetic_energy_and_motion": "Te 100%"}, {"frequency_cm-1": 119, "symmetry": "E", "area_percent_of_strongest": 27, "kinetic_energy_and_motion": "Ag 49%, Te 49%"}, {"frequency_cm-1": 124, "symmetry": "B2", "area_percent_of_strongest": 45, "kinetic_energy_and_motion": "Te 69%, Ag 29%"}, {"frequency_cm-1": 142, "symmetry": "A1", "area_percent_of_strongest": 73, "kinetic_energy_and_motion": "Te 100%"}, {"frequency_cm-1": 241, "symmetry": "B1", "area_percent_of_strongest": "<1", "kinetic_energy_and_motion": "Mg 79%, Te 21%; stretches Mg–Te"}, {"frequency_cm-1": 246, "symmetry": "E", "area_percent_of_strongest": "<1", "kinetic_energy_and_motion": "Mg 81%, Te 18%; stretches Mg–Te"}, {"frequency_cm-1": 253, "symmetry": "E", "area_percent_of_strongest": 1, "kinetic_energy_and_motion": "Mg 89%; stretches Mg–Te"}, {"frequency_cm-1": 257, "symmetry": "B2", "area_percent_of_strongest": "<1", "kinetic_energy_and_motion": "Mg 79%; stretches Mg–Te"}, {"frequency_cm-1": 307, "symmetry": "E", "area_percent_of_strongest": "<1", "kinetic_energy_and_motion": "Al 86%; stretches Al–Te"}, {"frequency_cm-1": 311, "symmetry": "B2", "area_percent_of_strongest": "<1", "kinetic_energy_and_motion": "Al 81%; stretches Al–Te"}], "optical_modes_by_where_symmetry_allows_them": {"Raman": "2A1 + 2B1", "Raman and infrared": "4B2 + 6E", "neither Raman nor infrared": "A2"}, "mean_electronic_permittivity": 6.06}, "ground_state": {"method": "r²SCAN+rVV10", "program": "dft", "energy_above_hull_meV_per_atom": 6, "magnetic_order": "none"}, "notes_on_the_results": {"notes": ["Its lines under 50 cm⁻¹ aren't counted among the strongest, in the shares or in the efficiencies. They lie close to the laser's own line, and their areas go nearly as the inverse square of an unsure frequency. As calculated, and in percent of the strongest line above 50 cm⁻¹, the area is 23 at 38 cm⁻¹.", "The line at 142 cm⁻¹ is 73% as strong as the strongest, so the calculation's error could make them change places.", "A spectrum might not resolve the strongest and the line at 119.2 cm⁻¹. As one line, they would have an efficiency of 568 × 10⁻⁹ per cm and steradian, but only vibrations that symmetry makes equal count as one line here.", "In the vibration at 118 cm⁻¹, with the largest move of an atom taken as 0.1 Å, the first-order changes of length include +0.02 Å for Al–Te (2.62 Å long), +0.04 Å for Mg–Te (2.78 Å long) and −0.10 Å for Ag–Te (2.81 Å long).", "With a least direct gap of only 2.31 eV in r²SCAN+rVV10, the Raman strengths are rough, and in our test a gap of 1.2 eV gave ZnO the wrong strongest line. They grow fast as a gap narrows, so any error in the gap shows in them, and a laser of 2.33 eV that is near the real gap, or above it, gives other strengths, by resonance.", "Polar modes are given at their transverse frequencies, with only the Raman area that is scattered within about 15 cm⁻¹ of those. Their longitudinal and oblique waves scatter at other frequencies, up to 326 cm⁻¹, and are left out of the lines, the total and the shares.", "A separate calculation of its harmonic spectrum, by frozen waves, found no imaginary mode at its own wavevectors."]}, "run_times": {"this_property": ["r²SCAN+rVV10 finite-difference Γ-point phonons with their ground state (8 atoms, 75 k-points): 38 s on 16 vCPUs (AMD EPYC).", "r²SCAN DFPT permittivity and Born charges with their ground state (8 atoms, 75 k-points, 7×7×7 k-mesh for the density and further k-points of its own for the field's response): 48 s on 16 vCPUs (AMD EPYC).", "r²SCAN DFPT Raman tensors and χ⁽²⁾ with their ground state (8 atoms, 4×4×4 k-mesh, 6×6×6 k-mesh for the density and further k-points of its own for the field's response): 3.8 min on 16 vCPUs (AMD EPYC).", "Together these used 83 vCPU-minutes."]}}